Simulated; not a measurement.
{"formula": "Cs5BiF2", "space_group": "Cmcm", "property": "electric field gradients and quadrupole couplings", "method": {"name": "r²SCAN+rVV10", "program": "dft", "known_error": "In our tests on 74 crystals, 83 quadrupole couplings of various elements lay typically 10% from the measured ones, and within 25% four times in five, though small ones can be far off."}, "notes": ["The gradients are for atoms at rest. Vzz is the tensor's principal value of largest size. A coupling is the size of eQVzz/h, for the isotope's tabulated quadrupole moment Q (Stone, IAEA, INDC(NDS)-0833, 2021, and for Bi arXiv:2503.19488). A site's number counts its element's sites in the structure's order. The gradients are calculated with harder PAW data than usual, which can change the gradients at elements other than Bi by about a tenth.", "Spin–orbit coupling is left out, which can move the gradients at and beside Bi. In our tests it moved some heavy elements' by next to nothing, and Bi's in Bi₂Se₃ by over half.", "The remaining notes are on the crystal's structure and ground state.", "The ground state's two gaps alone don't show whether spin–orbit coupling has inverted the bands.", "Without spin–orbit coupling, the gap in r²SCAN+rVV10 of a compound of Pb, Bi or Po can be far wider than the real one, as it is in PbTe and Bi₂Te₃.", "With spin–orbit coupling a gap in r²SCAN+rVV10 is usually too narrow, unless the bands are inverted, so it needn't be nearer the real one than the gap without."], "caution": "Some of these results are doubtful; see the notes after them.", "structure": {"cell": {"a": 6.361, "b": 13.794, "c": 14.942}, "sites": [["Cs", "4c", 0, 0.2984, 0.25], ["Cs", "8f", 0, 0.155, 0.531], ["Cs", "8f", 0, 0.4543, 0.6176], ["Bi", "4c", 0, 1.0069, 0.25], ["F", "8f", 0, 0.3455, 0.0475]], "relaxed_in": "r²SCAN+rVV10", "starting_structure": "a calculated one from the Alexandria database"}, "values": {"sites": {"Cs1": {"Vzz_1e21_V_per_m2": 4.59, "asymmetry": 0.37, "isotope": "133Cs", "quadrupole_coupling_size_MHz": 0.381, "highest_NQR_line_MHz": 0.08}, "Cs2": {"Vzz_1e21_V_per_m2": -11.3, "asymmetry": 0.93, "isotope": "133Cs", "quadrupole_coupling_size_MHz": 0.936, "highest_NQR_line_MHz": 0.182}, "Cs3": {"Vzz_1e21_V_per_m2": 5.78, "asymmetry": 0.22, "isotope": "133Cs", "quadrupole_coupling_size_MHz": 0.479, "highest_NQR_line_MHz": 0.102}, "Bi": {"Vzz_1e21_V_per_m2": -23.4, "asymmetry": 1.0, "isotope": "209Bi", "quadrupole_coupling_size_MHz": 239, "highest_NQR_line_MHz": 36.4}, "F": {"Vzz_1e21_V_per_m2": 0.94, "asymmetry": 0.23}}}, "ground_state": {"method": "r²SCAN+rVV10", "program": "dft", "energy_above_hull_meV_per_atom": 54, "magnetic_order": "none"}, "notes_on_the_results": {"notes": ["By Löwdin's projections, Bi's p orbital along the axis of Vzz holds 1.29 electrons, and the two across it 1.29 each on average. These counts move charge from anions to cations, so they compare only between sites with like neighbours, and to about 0.03 electron. In our tests an imbalance of under 0.2 electron followed the gradient poorly.", "Where the asymmetry is near 1, Vzz's sign and axis say little.", "The remaining notes are on the crystal's structure and ground state.", "The crystal's relaxation moved far from the starting structure."]}, "run_times": {"this_property": ["r²SCAN+rVV10 single point with electric field gradients (16 atoms, 80 k-points, 800 eV cutoff): 65 s on 16 vCPUs (Intel Xeon).", "r²SCAN+rVV10 single point (16 atoms, 80 k-points): 28 s on 16 vCPUs (Intel Xeon).", "Together these used 25 vCPU-minutes."]}}